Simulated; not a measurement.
{"formula": "BiZn2VO6", "space_group": "P-1", "property": "point defect", "of": {"defect": "Sn on Bi's site"}, "method": {"name": "HSE06 supercell at one k-point, with the atoms held where r²SCAN left them after a search in PBEsol, and corrected for its size", "program": "VASP 6.6.1, with our DFT code for the band gap and the permittivities, and pydefect 0.10.1 for the correction"}, "notes": ["Charges from +1 to −1 were calculated, in a supercell of 80 atoms whose images lie 10.5 Å apart. There, at one mean-value k-point, away from Γ, VASP relaxed nine defect structures with PBEsol, and then, with r²SCAN, the best at each charge that the defect held. A relaxation stops, often at its first step in the second functional, once it is predicted to gain under 4 meV more in the first or 8 meV in the second, and that gain is counted. One that runs out of steps may have up to 50 meV left. The size correction (after Kumagai and Oba) uses a static permittivity of 12.7 to 18.4 by axis.", "Only the nearest neighbours are listed, so longer bonds may be left out.", "In such a compound of Bi and V, HSE06's gap may be too wide as well as too narrow, and the levels' depths err with it."], "values": {"host_band_gap_eV": 4.05, "stable_charges": [1, -1], "further_charges_may_be_stable": true, "transition_levels": [{"charges": "+1/-1", "above_valence_band_eV": 2.48, "below_conduction_band_eV": 1.57}]}, "structure": {"cell": {"a": 5.725, "b": 6.863, "c": 6.897, "alpha": 80.32, "beta": 79.11, "gamma": 80.56}, "sites": [["Bi", "2i", 0.2157, 0.2963, 0.2147], ["Zn", "2i", 0.2762, 0.9082, 0.5885], ["Zn", "2i", 0.2792, 0.3876, 0.6719], ["V", "2i", 0.2284, 0.8052, 0.1148], ["O", "2i", 0.009, 0.3131, 0.8941], ["O", "2i", 0.135, 0.6605, 0.6209], ["O", "2i", 0.1393, 0.9848, 0.279], ["O", "2i", 0.3373, 0.9058, 0.8823], ["O", "2i", 0.3581, 0.1904, 0.494], ["O", "2i", 0.4448, 0.6222, 0.1944]], "relaxed_in": "r²SCAN", "starting_structure": "a calculated one from the Materials Project"}, "ground_state": {"method": "r²SCAN", "program": "our DFT code", "energy_above_hull_meV_per_atom": 3, "magnetic_order": "none"}, "notes_on_the_results": {"notes": ["VASP then ran HSE06 on three of the defect's structures and on the perfect cell, with the atoms held. Those are the states that were stable in r²SCAN or might become so, and the hybrid hasn't tested any other charge. The valence-band top is the perfect cell's highest level, moved by r²SCAN's step from its k-point to the true top, and the gap of 4.0 eV is HSE06's by our DFT code. These values leave out spin–orbit coupling, which narrows the ground state's gap by 0.03 eV.", "As the Fermi level rises through the gap, the defect's charge goes from +1 to −1. (+1/−1) lies 2.48 eV above the valence-band top and 1.57 eV below the conduction-band bottom. It takes more than one electron at once, but there the charge 0 lies 0.07 eV higher, so near that a negative U isn't shown.", "Counting from the valence-band top, the study from r²SCAN's energies, in the same gap, has (+1/−1) at 2.32 eV.", "At a charge of −1, it has 3 O at 2.09 to 2.21 Å, where Bi had 3 O at 2.11 to 2.21 Å. At a charge of +1, it has 6 O at 2.00 to 2.34 Å, where Bi had 3 O at 2.11 to 2.21 Å.", "The remaining notes are on the crystal's structure and ground state.", "Without spin–orbit coupling, a wide gap in r²SCAN of an oxide of Bi is typically within about 10% of the measured edge of absorption."], "on_the_method": {"known_error": "Twenty donors' levels were 0.13 eV from measured ones on average, but the eight deeper than 0.1 eV were 0.3 off and the worst 1.2."}}, "run_times": {"this_property": ["Our DFT code, r²SCAN single point (20 atoms, 36 k-points): 10 s on 4 vCPUs (Intel Xeon Platinum 8488C).", "Our DFT code, HSE06 single point with band energies (20 atoms, 30 k-points, bands at 5 k-points): 3.4 min on 16 vCPUs (Intel Xeon).", "Our DFT code, r²SCAN single point with band energies (20 atoms, 80 k-points, bands at 4 k-points): 7 s on 16 vCPUs (Intel Xeon).", "Our DFT code, r²SCAN DFPT Γ-point phonons, permittivity and Born charges with their ground state (20 atoms, 36 k-points, further k-points of its own for the field's response): 37 s on 16 vCPUs (AMD EPYC).", "pydefect, finite-size charge corrections, 10 runs: 2 to 3 s each on 4 vCPUs, summing to 21 s.", "Its runs, timed or not, include those on the perfect crystal, and the semilocal search for the defect's structures."]}}